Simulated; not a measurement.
{"formula": "CaCu2GaSi", "space_group": "Imm2", "property": "optical response and colour of a metal", "method": {"name": "r²SCAN", "program": "dft", "known_error": "In our tests on 21 metals, its reflectance near 633 nm missed the measured one by 4 percentage points in the median, but by 19 to 28 in copper, TiN and AuAl₂, and in an earlier test by 38 in VN."}, "notes": ["The spectrum is that of independent particles, without local fields or spin–orbit coupling. The free electrons' damping isn't calculated, but taken as 0.1 eV. The transitions between bands are smeared by 0.1 eV, and their lifetimes, which would smooth peaks and dips, are left out.", "A reflectance is a flat surface's at normal incidence, and the colour is that of its mirror reflection in daylight. They and ε are means over polarisations. The film is free-standing and has that mean ε, and the sunlight is AM1.5G. The sphere is far smaller than the wavelength, and a value for a range is a mean over photon energy. The dip is the lowest clear local minimum from 390 to 750 nm, and its place is only rough.", "r²SCAN puts the filled d bands of Cu too high, so any transitions from them begin too low, in a true metal by some tenths of an eV.", "The lowest plasmon is taken as the first energy at which ε₁ rises through zero with an ε₂ under 2, or under 5 if that zero is sharp. The strongest peak of energy loss can lie far higher. Over 8 eV ε₁ often grazes zero, so the plasmon can be many eV wide, and another zero could have counted. Its energy hasn't been tested against measurement."], "structure": {"cell": {"a": 4.001, "b": 4.068, "c": 10.328}, "sites": [["Ca", "2a", 0, 0, 0], ["Cu", "2a", 0, 0, 0.3896], ["Cu", "2b", 0, 0.5, 0.7381], ["Ga", "2b", 0, 0.5, 0.2573], ["Si", "2a", 0, 0, 0.6141]], "relaxed_in": "r²SCAN", "starting_structure": "a calculated one from the Alexandria database"}, "values": {"unscreened_plasma_energy_of_free_electrons_eV": 5.62, "least_unscreened_plasma_energy_over_polarisations_eV": 4.89, "polarisation_of_plasmon_and_onset": "along c", "lowest_plasmon_eV": 14.19, "interband_onset_eV": null, "reflectance_percent": {"450 nm": 52, "550 nm": 52, "633 nm": 48, "650 nm": 49}, "permittivity_at_633_nm": {"ε1": 1.8, "ε2": 14}, "dip_in_reflectance": {"wavelength_nm": 630, "reflectance_percent": 48}, "interband_ε2": {"0.5 eV": 18, "0.75 eV": 25, "1 eV": 13, "1.25 eV": 14, "1.5 eV": 18, "2 eV": 14, "3 eV": 12, "5 eV": 6.6}, "colour_CIELAB": {"L*": 77, "a*": -3, "b*": 0, "C*": 3}, "sunlight_absorbed_by_an_opaque_piece_percent": 42, "daylight_through_a_10_nm_film_percent": 26, "width_of_hyperbolic_range_eV": 0.0, "absorption_of_a_small_sphere_in_water_um2_per_um3": {"400 to 700 nm": 17, "700 to 1350 nm": 6.9}, "mean_interband_ε2_from_800_to_2500_nm": 18}, "ground_state": {"method": "r²SCAN", "program": "dft", "energy_above_hull_meV_per_atom": 60, "magnetic_order": "none"}, "notes_on_the_results": {"notes": ["The free electrons' plasma energy is 5.62 eV (4.9 along a, 5.4 along b and 6.4 along c). The plasmon is given for light polarised along c, where the crystal conducts best. That polarisation's ε₁ first rises through zero at 2.67 eV, but with an ε₂ of 7.7 that is too damped to count as a plasmon. The lowest zero that is sharp, or has little loss, is the plasmon at 14.19 eV.", "Up to 8 eV, the mean ε₂ of the transitions between bands has local peaks of 27 at 0.7 eV, 19 at 1.6 eV and 18 at 2.3 eV. For light polarised along c, the ε₂ of the transitions between bands is already over 1 at 0.3 eV, the lowest energy that is looked at, so no onset is given. A clear window, in which it stays under 1 just above the plasmon, is looked for only where the plasmon lies under 5 eV.", "At 633 nm, by axis, ε is 8.1 + 17i along a, 1.3 + 13i along b and −3.9 + 13i along c. Depending on the polarisation, it reflects 46% along a, 45% along b and 54% along c, a contrast of 9 points.", "The absorption of a small sphere of it in water has no strong, clear peak between 0.5 and 5 eV, but rises to 80 μm² per μm³ by 5 eV. The sphere's plasmon needs ε₁ near −3.5 and a small ε₂.", "From 1.01 eV to 2.64 eV, ε₁ is negative for one polarisation and positive for another, and that is the widest of several such stretches. But to count as hyperbolic it has to be larger in size than ε₂ in both, and no such range is 0.05 eV wide. Within that stretch it comes nearest at 1.37 eV, where ε is 9.8 + 19i along a, −0.23 + 16i along b and −14 + 13i along c."]}, "run_times": {"this_property": ["r²SCAN single point with independent-particle optics (5 atoms, 864 k-points, 65 bands, k·p interpolation between the k-points): 72 s on 4 vCPUs (AMD EPYC)."]}}